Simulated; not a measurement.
{"formula": "NaInPaBr6", "space_group": "P-31c", "property": "refractive index and optical absorption", "method": {"name": "r²SCAN+rVV10 by independent particles, moved to HSE06's gap, without excitons, local fields, phonons or spin–orbit coupling", "program": "dft", "known_error": "We have no test on magnets, and in our tests on 54 other crystals with direct gaps over 1.2 eV, it missed the refractive index measured below the gap by 3% on average."}, "notes": ["Spin–orbit coupling, which is left out, splits a partly filled f shell, and may change the gap and this spectrum markedly.", "The onsets share the error of HSE06's gap. We have no test on such magnets, and in our tests on four magnetic dioxides of actinides HSE06 missed the measured gap by 0.3 eV on average.", "Coordinates of k are in the reciprocal axes of the conventional cell.", "The remaining notes are on the crystal's structure and ground state.", "Few compounds of Pa have been made, so a missing competing phase is likelier than usual.", "A partly filled 5f shell has several states in r²SCAN, and a calculation can end in one that is up to 0.1 eV per atom above the lowest, with another gap and another ranking of the magnetic orders.", "r²SCAN puts the filled 5f levels of protactinium too high and the empty ones too low, so the real gap may be much wider than r²SCAN's, as it was by 1.5 to 2 eV in our tests of three dioxides.", "With spin–orbit coupling a gap in r²SCAN+rVV10 is usually too narrow, so it needn't be nearer the real one than the gap without.", "r²SCAN+rVV10 can choose the wrong magnetic order, or give one to a crystal that really has none."], "caution": "Some of these results are doubtful; see the notes after them.", "values": {"refractive_index_at_long_wavelengths": 1.83, "electronic_permittivity": 3.35, "refractive_index_at_589_nm": 1.87, "birefringence_at_long_wavelengths": 0.0, "birefringence_at_589_nm": 0.001, "abbe_number": 26, "onset_of_direct_absorption_at_1_per_μm_eV": 4.32, "onset_above_band_gap_eV": 1.19, "onset_of_direct_absorption_at_10_per_μm_eV": 4.56, "direct_absorption_at_589_nm_per_μm": 0, "efficiency_of_an_ideal_solar_cell_0.5_μm_thick_by_direct_absorption_percent": 0.4}, "structure": {"cell": {"a": 7.417, "c": 13.499}, "sites": [["Na", "2c", "1/3", "2/3", 0.25], ["In", "2b", 0, 0, 0], ["Pa", "2d", "2/3", "1/3", 0.25], ["Br", "12i", 0.0128, 0.3711, 0.6295]], "relaxed_in": "r²SCAN+rVV10", "starting_structure": "a calculated one from the Alexandria database"}, "ground_state": {"method": "r²SCAN+rVV10", "program": "dft", "energy_above_hull_meV_per_atom": 22, "magnetic_order": "ferromagnetic", "kind_of_order_is_decided_in_this_method": false}, "notes_on_the_results": {"notes": ["Every transition is moved up by 2.01 eV, which makes the least direct gap 3.25 eV, as in HSE06. The band gap in HSE06 is 3.13 eV, and without phonons nothing is absorbed between the two.", "The transition across r²SCAN+rVV10's least direct gap, at a point near k = (0.33, 0.33, 0.33), is forbidden or nearly so: its Kane energy 2|p|²/m is under 0.01 eV. The first transition at that point whose mean Kane energy is 1 eV or more lies 2.43 eV higher.", "Direct absorption that is under 1 per μm, but can still matter in a thick piece, begins at the least direct gap of 3.25 eV.", "The polarisations' onsets lie close together: their spread, from where one reaches 1 per μm to where all do, is 0.06 eV.", "Up to 10 eV, the mean ε₂, smoothed by 0.1 eV, has peaks of 1.2 at 5.0 eV, 3.2 at 6.2 eV, 5.1 at 7.8 eV and 4.3 at 8.5 eV.", "Sunlight (AM1.5G) offers 1.3 mA/cm² above the band gap of 3.13 eV, of which a film 500 nm thick on a mirror, with no reflection at its front, absorbs 0.1 by direct transitions. With only the radiative loss of a perfect absorber with that gap, a film's efficiency would be 0.4%. That is as uncertain as the absorption near the edge.", "The shift exceeds the gap that it corrects, so the strength of the absorption near the edge is uncertain. Where that absorption is strong, the index is uncertain too, even at long wavelengths. In a magnet one shift for all transitions is crude, and those within an ion's own shell, which colour many such crystals, are missing. With Pa, spin–orbit coupling could lower the edge by anything from almost nothing to about 1.2 eV, and no value from this spectrum is corrected for that. If p, d or f levels of Pa form a band edge, spin–orbit coupling mixes them, which can brighten a weak or forbidden transition, though not one that parity forbids. r²SCAN+rVV10 misplaces the f levels of Pa, so the transitions from or to them are unreliable.", "The remaining notes are on the crystal's structure and ground state.", "The ground state's moments on protactinium are the spins alone, without the orbital moments that spin–orbit coupling brings. The real moments on protactinium, and their order, may be quite different, or they may vanish.", "The magnetic order is undecided, since the lowest states are too close to rank with confidence. The spins lie 7.4 Å or more apart and hardly couple, so they would be paramagnetic at all but the lowest temperatures."]}, "run_times": {"this_property": ["HSE06 single point with band energies (18 atoms, 12 k-points, bands at 3 k-points, spin-polarised): 4.1 min on 16 vCPUs (Intel Xeon).", "HSE06 single point with band energies (18 atoms, 12 k-points, bands at 3 k-points, spin-polarised): 3.7 min on 32 vCPUs (Intel Xeon).", "PBEsol+U single point, 2 runs (18 atoms, 2×2×2 k-mesh, spin-polarised): 23 s each on 4 vCPUs (Intel Xeon).", "PBEsol+U search for the lowest filling of the orbitals (18 atoms, 2×2×2 k-mesh, spin-polarised, light settings): 16 s on 4 vCPUs (Intel Xeon).", "r²SCAN+rVV10 single point with independent-particle optics, 2 runs (18 atoms, 75 k-points, spin-polarised): 58 s (1 k-point for the optics, 55 empty bands) and 7.9 min (133 empty bands, k·p interpolation between the k-points) on 16 vCPUs (Intel Xeon).", "Together these used 5.5 vCPU-hours."]}}